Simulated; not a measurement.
{"formula": "MnFeAl2", "space_group": "Pmmm", "property": "Bader charges", "method": {"name": "r²SCAN, with Bader's analysis of the density", "program": "our DFT code", "known_error": "In our tests on over 100 crystals, our DFT code's and VASP's mean charges of an element differed by 0.01 e in the median, and by about 0.3 e at most, in perchlorates, where our DFT code's match a calculation with all the electrons."}, "notes": ["A Bader charge is not an oxidation state: in a salt it's usually smaller, and in an alloy it also counts how the atoms share the space.", "Our own script averages the atoms' charges, and gives any maximum of the density on a bond between two like atoms of a non-metal or metalloid to those atoms.", "Electrons between the atoms, as in an electride, count as an atom's unless the density has a maximum there.", "The remaining notes are on the crystal's structure and ground state.", "r²SCAN puts the magnetic metals Cr, Fe and Co too low in energy beside many of their compounds, so one that has been made can seem unstable, most of all where that element is among its competing phases.", "r²SCAN can give a metal moments that are too large, or that the real one lacks, and can choose the wrong order."], "caution": "The crystal's structure or ground state is in some doubt; see the notes after the results.", "values": {"mean_charges_e": {"Mn": -0.54, "Fe": -1.54, "Al": 1.04}, "mean_basin_volumes_Å3": {"Mn": 15.7, "Fe": 18.3, "Al": 9.5}}, "structure": {"cell": {"a": 2.785, "b": 3.403, "c": 5.592}, "sites": [["Mn", "1a", 0, 0, 0], ["Fe", "1c", 0, 0, 0.5], ["Al", "2t", 0.5, 0.5, 0.2605]], "relaxed_in": "r²SCAN", "starting_structure": "a calculated one from the Alexandria database"}, "ground_state": {"method": "r²SCAN", "program": "our DFT code", "energy_above_hull_meV_per_atom": 29, "magnetic_order": "antiferromagnetic"}, "notes_on_the_results": {"notes": ["The remaining notes are on the crystal's structure and ground state.", "The crystal's relaxation began in space group P4/mmm with 4 atoms in the primitive cell, and didn't keep that symmetry.", "The crystal lies 29 meV per atom above another structure of this formula, one from our own calculations in space group I4/mmm.", "Against the structure on which the magnetic orders were first compared, the lowest one's relaxation strains the crystal by up to 11.0%."]}, "run_times": {"this_property": ["Our DFT code, r²SCAN single point with Bader charges (8 atoms, 840 k-points, spin-polarised): 21 s on 16 vCPUs (AMD EPYC)."]}}